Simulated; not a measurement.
{"formula": "V2CSb", "space_group": "R-3m", "property": "orbital make-up of the electronic states", "method": {"name": "r²SCAN, with Löwdin's projections of the states", "program": "our DFT code", "known_error": "In our tests on 61 crystals, our DFT code and VASP agreed within 0.05 eV on a centre and 1 point on a share nine times in ten, but another choice of orbitals often changes a share by 10 to 60% of itself, and typically moves a centre by 0.1 eV, or by 0.3 for an early metal's d and 0.7 for a metal's p."}, "notes": ["Our DFT code projects the states on free atoms' orbitals, made orthogonal by Löwdin's method, and our own script averages over energy, so counts and shares are approximate.", "A shell's centre is the mean energy of the middle 80% of its filled states, over all its element's atoms, and its marks are the means around their 10% and 90% points. Its count includes its share of the bonds, so a formally empty shell has one too.", "Energies are from the Fermi level, and states are counted down to −17 eV. A shell may have gaps between its marks, so its centre is a mean and needn't be a level. Weight in a distant band can pull a mark far out, and the centre too.", "Densities of states are of both spins, and are converged to about 5%, except beside narrow peaks and in dips. Those at the Fermi level are averaged over about 0.1 eV, so beside a steep edge they take in its tail.", "The rest of the states lies in shells that aren't named, such as most elements' outer s, or in no orbital, as between the atoms. Most metals' empty p shells aren't projected on, so their neighbours' counts and shares take in part of that weight.", "These states are calculated without spin–orbit coupling, which would split Sb 5p.", "The remaining notes are on the crystal's structure and ground state.", "r²SCAN can give a metal moments that are too large, or that the real one lacks, and can choose the wrong order."], "structure": {"cell": {"a": 3.164, "c": 19.078}, "sites": [["V", "6c", 0, 0, 0.2836], ["C", "3a", 0, 0, 0], ["Sb", "3b", 0, 0, 0.5]], "relaxed_in": "r²SCAN", "starting_structure": "a calculated one from the Alexandria database"}, "values": {"filled_shells": {"V 3d": {"electrons_per_atom": 3.9, "centre_eV": -2.46, "lower_mark_eV": -6.3, "upper_mark_eV": -0.4}, "C 2p": {"electrons_per_atom": 3.4, "centre_eV": -4.34, "lower_mark_eV": -5.8, "upper_mark_eV": -2.9}, "Sb 5s": {"electrons_per_atom": 1.7, "centre_eV": -9.9, "lower_mark_eV": -12.7, "upper_mark_eV": -4.7}, "Sb 5p": {"electrons_per_atom": 3.5, "centre_eV": -3.97, "lower_mark_eV": null, "upper_mark_eV": -1.1}}, "states_at_the_fermi_level_per_eV_per_atom": 0.37, "mean_states_per_eV_per_atom_in_ranges_from_the_fermi_level": {"−1.5 to 0 eV": 0.63, "−0.3 to 0 eV": 0.49, "0 to 0.3 eV": 0.38, "0 to 1.5 eV": 0.82}, "shares_at_the_fermi_level_percent": {"V 3d": 77, "Sb 5p": 15, "C 2p": 4, "Sb 5s": 1, "the rest": 4}, "states_at_the_fermi_level_per_eV_per_atom_of_its_element": {"V 3d": 0.56, "C 2p": 0.055, "Sb 5s": 0.013, "Sb 5p": 0.22}}, "ground_state": {"method": "r²SCAN", "program": "our DFT code", "energy_above_hull_meV_per_atom": 96, "magnetic_order": "antiferromagnetic"}, "notes_on_the_results": {"notes": ["Part of Sb 5p lies far down, among the s bands, which pull its lower mark down to −8.3 eV, so that isn't given as a value.", "Within 1.5 eV of the Fermi level the density of states, per eV and atom and averaged over about 0.1 eV, is highest (1.34) at +0.70 eV. It stays above half of that from +0.43 to +1.23 eV. Within 1.5 eV of the Fermi level it is lowest (0.30) at the lower end of that range."]}, "run_times": {"this_property": ["Our DFT code, r²SCAN single point with density of states (8 atoms, 13×13×13 k-mesh, 24×24×24 k-mesh for the density of states, spin-polarised): 64 s on 16 vCPUs (AMD EPYC)."]}}